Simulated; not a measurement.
{"formula": "Ca4ZrTi3Si4O20", "space_group": "P-1", "property": "band gap", "method": {"name": "HSE06, without phonons or spin–orbit coupling, but for the values that name the coupling", "program": "dft"}, "notes": ["Whether the gap is direct is left open, since the calculated cell is nearly 2 copies of a smaller one, whose bands it folds together."], "values": {"band_gap_eV": 4.85, "gap_type": null, "least_direct_gap_eV": null, "band_gap_with_spin_orbit_eV": 4.85}, "structure": {"cell": {"a": 5.425, "b": 5.526, "c": 13.159, "alpha": 92.05, "beta": 92.8, "gamma": 106.16}, "sites": [["Ca", "2i", 0.0343, 0.6913, 0.372], ["Ca", "2i", 0.4828, 0.811, 0.1501], ["Zr", "1a", 0, 0, 0], ["Ti", "1h", 0.5, 0.5, 0.5], ["Ti", "2i", 0.2501, 0.2476, 0.2541], ["Si", "2i", 0.1946, 0.5588, 0.8676], ["Si", "2i", 0.3065, 0.9455, 0.62], ["O", "2i", 0.0901, 0.5037, 0.1937], ["O", "2i", 0.0954, 0.9541, 0.7047], ["O", "2i", 0.2185, 0.059, 0.1334], ["O", "2i", 0.2135, 0.3379, 0.9433], ["O", "2i", 0.2453, 0.6764, 0.5542], ["O", "2i", 0.2576, 0.8277, 0.932], ["O", "2i", 0.2901, 0.1719, 0.5461], ["O", "2i", 0.3023, 0.4417, 0.3771], ["O", "2i", 0.4003, 0.5462, 0.7816], ["O", "2i", 0.4125, 0.9919, 0.3172]], "relaxed_in": "r²SCAN", "starting_structure": "a calculated one from the Materials Project"}, "ground_state": {"method": "r²SCAN", "program": "dft", "energy_above_hull_meV_per_atom": 6, "band_gap_eV": 3.59, "magnetic_order": "none"}, "notes_on_the_results": {"notes": ["Spin–orbit coupling doesn't change the gap in r²SCAN on this structure, and so is taken not to change HSE06's."], "on_the_method": {"known_error": "In our tests on 35 oxides of early transition metals to which it gave over 4 eV, HSE06's gap was always wider than the measured one, mostly an edge of absorption, by 1.0 eV on average."}}, "run_times": {"this_property": ["HSE06 single point with band energies (32 atoms, 18 k-points, bands at 10 k-points): 34 s on 16 vCPUs (AMD EPYC).", "r²SCAN+SOC single point with band energies (32 atoms, 30 k-points, with a search for the band edges over many further k-points): 59 s on 16 vCPUs (AMD EPYC).", "Together these used 25 vCPU-minutes.", "Of these, the runs added for a study of the band edges with spin–orbit coupling (methods run: r²SCAN+SOC) used 16 vCPU-minutes.", "A calculation may also rest on runs that weren't added for it."]}}